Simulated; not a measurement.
{"formula": "RbSbS2", "space_group": "P-1", "property": "point defect", "of": {"defect": "Te on Sb's site", "site": ["Sb", "2i", 0.2843, 0.9877, 0.5868]}, "method": {"name": "DD-RSH-CAM supercell at one k-point, with the atoms held where r²SCAN+rVV10 left them after a search in PBEsol, and corrected for its size", "program": "VASP 6.6.1, with our DFT code for the band gap and the permittivities, and pydefect 0.10.1 for the correction", "known_error": "Seventeen donors' levels were 0.19 eV from measured ones on average, but the six deeper than 0.1 eV were 0.4 off and the worst 1.7."}, "notes": ["Charges from +1 to −3 were calculated, in a supercell of 48 atoms whose images lie 10.2 Å apart. There, at one mean-value k-point, away from Γ, VASP relaxed 21 defect structures with PBEsol, and then, with r²SCAN+rVV10, the best at each charge that the defect held. A relaxation stops, often at its first step in the second functional, once it is predicted to gain under 4 meV more in the first or 8 meV in the second, and that gain is counted. One that runs out of steps may have up to 50 meV left. The size correction (after Kumagai and Oba) uses a static permittivity of 6 to 46 by axis. Of two sites it is on the one that is lowest at a charge of +1, by 0.03 eV in PBEsol. Its other charges were started only there, and on another site its levels may differ.", "Only the nearest neighbours are listed, so longer bonds may be left out.", "The remaining notes are on the crystal's structure and ground state.", "A measured crystal that otherwise matches it is reported with a distortion to a lower symmetry, which the calculated one lacks.", "The gap in r²SCAN+rVV10 is typically 20 to 30% too narrow, by our tests."], "caution": "Some of these results are doubtful; see the notes after them.", "structure": {"cell": {"a": 6.45, "b": 6.467, "c": 12.095, "alpha": 101.11, "beta": 99.47, "gamma": 103.97}, "sites": [["Rb", "2i", 0.1702, 0.4361, 0.3466], ["Rb", "2i", 0.2118, 0.8907, 0.0778], ["Sb", "2i", 0.2843, 0.9877, 0.5868], ["Sb", "2i", 0.3051, 0.4161, 0.8463], ["S", "2i", 0.2611, 0.0235, 0.8179], ["S", "2i", 0.2915, 0.3754, 0.6239], ["S", "2i", 0.3056, 0.4226, 0.0922], ["S", "2i", 0.3285, 0.983, 0.3665]], "relaxed_in": "r²SCAN+rVV10", "starting_structure": "a calculated one from the Materials Project"}, "values": {"host_band_gap_eV": 3.26, "stable_charges": null, "transition_levels": [{"charges": "+1/-1", "above_valence_band_eV": 1.77, "below_conduction_band_eV": 1.5}, {"charges": "-1/-3", "above_valence_band_eV": null, "below_conduction_band_eV": null}]}, "ground_state": {"method": "r²SCAN+rVV10", "program": "our DFT code", "energy_above_hull_meV_per_atom": 0, "magnetic_order": "none"}, "notes_on_the_results": {"notes": ["VASP then ran DD-RSH-CAM on six of the defect's structures and on the perfect cell, with the atoms held. Those are the states that were stable in r²SCAN or might become so, and the hybrid hasn't tested any other charge. The valence-band top is the perfect cell's highest level, moved by r²SCAN's step from its k-point to the true top, and the gap of 3.3 eV is DD-RSH-CAM's by our DFT code. These values leave out spin–orbit coupling, which hardly changes the ground state's gap. DD-RSH-CAM's share of exact exchange falls from 100% at short range to 19% at long range, which is the inverse of the crystal's electronic permittivity, and is half way between at 0.4 Å.", "The study in r²SCAN has these doubts. At a charge of −3, but for the move of the conduction-band bottom to HSE06's, electrons are bound hardly more deeply than in the perfect crystal, if at all, and may lie on the host. So that charge isn't counted. Whether a charge more negative than −1 is stable isn't known, since that turns on an energy that this method can't give. The hybrid ran only on its structures, so a level beside a charge of −3 isn't settled here either.", "As the Fermi level rises through the gap, the defect's charge seems to go from +1 to −1, then −3. (+1/−1) lies 1.77 eV above the valence-band top and 1.50 eV below the conduction-band bottom. It takes more than one electron at once (negative U), and there the charge 0 lies 0.16 eV higher. (−1/−3) isn't settled, and came out 2.28 eV above the valence-band top and 0.98 eV below the conduction-band bottom. It takes more than one electron at once (negative U), and there the charge −2 lies 0.41 eV higher.", "Counting from the valence-band top, the study from r²SCAN+rVV10's energies, in HSE06's gap of 2.7 eV, has (+1/−1) at 1.36 eV; (−1/−3) at 1.93 eV. That puts (+1/−1) 1.33 eV and (−1/−3) 0.76 eV below HSE06's conduction-band bottom. Not all of that study's levels are settled.", "At a charge of +1, it has 4 S at 2.35 to 2.71 Å, where Sb had 4 S at 2.42 to 2.79 Å. At a charge of −1, it has 3 S at 2.41 to 2.82 Å, where Sb had 4 S at 2.42 to 2.79 Å (of which 1 S is now 3.52 Å away), and one S atom has moved 0.9 Å away from the defect's site. At a charge of −3, it has 3 S at 2.68 to 3.27 Å and 1 Sb at 3.04 Å, where Sb had 4 S at 2.42 to 2.79 Å (of which 1 S is now 3.47 Å away), and lies 0.3 Å off the site, and one S atom has moved 1.1 Å away from the defect's site.", "At a charge of −3, DD-RSH-CAM leaves a force of 0.8 eV/Å, net of any in the perfect cell, on an atom, so that state might gain up to some tenths of an eV by relaxing.", "The remaining notes are on the crystal's structure and ground state.", "Only estimates put some other structures of this formula higher, so one may still be lower. They rest partly on a stored DFT result in our DFT code's r²SCAN, shifted by a fit to the scale of our DFT code's r²SCAN+rVV10, and partly on a structure that a learned potential relaxed, and DFT didn't."]}, "run_times": {"this_property": ["Our DFT code, r²SCAN DFPT permittivity and Born charges with their ground state (16 atoms, 40 k-points, further k-points of its own for the field's response): 21 s on 16 vCPUs (AMD EPYC).", "Our DFT code, RPA@r²SCAN dielectric matrix at one q-point with its ground state (16 atoms, 2 k-points, 1,954 empty bands, 150 eV screening cutoff): 2.5 min on 16 vCPUs (Intel Xeon).", "Our DFT code, DD-RSH-CAM single point (16 atoms, 24 k-points): 2.1 min on 32 vCPUs (Intel Xeon).", "Our DFT code, DD-RSH-CAM's screened stand-in single point with band energies (16 atoms, 24 k-points, bands at 4 k-points): 2.9 min on 32 vCPUs (Intel Xeon).", "Our DFT code, r²SCAN single point (16 atoms, 24 k-points): 12 s on 4 vCPUs (AMD EPYC).", "Our DFT code, r²SCAN single point (16 atoms, 100 k-points): 13 s on 16 vCPUs (AMD EPYC).", "Our DFT code, r²SCAN single point with band energies, 3 runs (16 atoms, 24 k-points): from 10 s (bands at 15 k-points) to 16 s (bands at 109 k-points) on 16 vCPUs (AMD EPYC), summing to 38 s.", "Our DFT code, HSE06 single point with band energies (16 atoms, 24 k-points, bands at 4 k-points): 2.9 min on 32 vCPUs (Intel Xeon).", "Our DFT code, r²SCAN single point with band energies (16 atoms, 50 k-points, bands at 4 k-points): 7 s on 16 vCPUs (AMD EPYC).", "Our DFT code, r²SCAN DFPT Γ-point phonons, permittivity and Born charges with their ground state (16 atoms, 40 k-points, further k-points of its own for the field's response): 43 s on 16 vCPUs (AMD EPYC).", "Our DFT code, r²SCAN DFPT Γ-point phonons with their ground state (16 atoms, 160 k-points): 4.2 min on 16 vCPUs (Intel Xeon).", "pydefect, finite-size charge corrections, 34 runs: 2 to 4 s each on 4 vCPUs, summing to 74 s.", "Its runs, timed or not, include those on the perfect crystal, and the semilocal search for the defect's structures."]}}